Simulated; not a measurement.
{"formula": "LiI", "space_group": "P6_3mc", "property": "refractive index and optical absorption", "method": {"name": "r²SCAN+rVV10 by independent particles, moved to HSE06's gap, without excitons, local fields, phonons or spin–orbit coupling", "program": "dft", "known_error": "In our tests on 54 crystals with direct gaps over 1.2 eV, it missed the refractive index measured below the gap by 3% on average, while Abbe numbers were about a quarter too high, and absorption near the edge was often only half the measured."}, "notes": ["The onsets rest on HSE06's gap, which is too narrow in such halides, and leave out excitons, which lower a real edge and so take back part of that error. In our tests on five, that gap lay from 1.5 eV under the measured edge of absorption to 0.3 above it.", "The remaining notes are on the crystal's structure and ground state.", "The gap of a halide in r²SCAN+rVV10 is typically 25 to 35% too narrow, by our tests.", "With spin–orbit coupling a gap in r²SCAN+rVV10 is usually too narrow, so it needn't be nearer the real one than the gap without."], "caution": "Some of these results are doubtful; see the notes after them.", "values": {"refractive_index_at_long_wavelengths": 1.81, "electronic_permittivity": 3.26, "refractive_index_at_589_nm": 1.85, "birefringence_at_long_wavelengths": 0.006, "birefringence_at_589_nm": 0.007, "abbe_number": 28, "onset_of_direct_absorption_at_1_per_μm_eV": 5.5, "onset_above_band_gap_eV": 0.02, "onset_of_direct_absorption_at_10_per_μm_eV": 6.21, "direct_absorption_at_589_nm_per_μm": 0, "efficiency_of_an_ideal_solar_cell_0.5_μm_thick_by_direct_absorption_percent": 0.0}, "measured": ["The measured optical gap is 6.12 eV, the lowest exciton, at an unstated temperature, taken here to be of the form with space group P6_3mc (quoted on the web site homepages.ucl.ac.uk).", "A measured optical gap includes the effect of vibrations, which usually narrow it, by as much as 1 eV in the widest gaps. The exciton's binding lowers it too, and only some calculations include that. It can lie above a calculated one where the gap is indirect or forbidden, or where it is read from a Tauc plot, which depends on the kind of transition that is assumed.", "Measured on LiI (Fm-3m): electronic permittivity 3.8.", "Measured on LiI (phase not stated): electronic permittivity 3.8 (4 K).", "Measured on LiI (phase not stated): electronic permittivity 3.8 (square of refractive index).", "Measured on LiI (NaCl type, Fm-3m): refractive index 1.955 (at 589 nm, 291 K).", "Measured on LiI (Fm-3m): refractive index 1.96 (298 K, Eu-activated)."], "structure": {"cell": {"a": 4.503, "c": 7.311}, "sites": [["Li", "2b", "1/3", "2/3", 0], ["I", "2b", "1/3", "2/3", 0.377]], "relaxed_in": "r²SCAN+rVV10", "starting_structure": "a calculated one from the Materials Project"}, "ground_state": {"method": "r²SCAN+rVV10", "program": "dft", "energy_above_hull_meV_per_atom": 0, "magnetic_order": "none"}, "notes_on_the_results": {"notes": ["Every transition is moved up by 0.45 eV, which makes the least direct gap 5.48 eV, as in HSE06. That is also its band gap.", "The transition across r²SCAN+rVV10's least direct gap, at Γ, is allowed: its Kane energy 2|p|²/m is 10.82 eV, as a mean over polarisations. That is summed over the 3 transitions within about 0.03 eV of the lowest.", "The polarisations' onsets lie close together: their spread, from where one reaches 1 per μm to where all do, is 0.02 eV.", "Up to 12 eV, the mean ε₂, smoothed, has peaks of 7.9 at 7.3 eV and 9.2 at 8.6 eV.", "Spin–orbit coupling, which is left out, narrows the least direct gap by 0.36 eV, and may move the onsets by as much."]}, "run_times": {"this_property": ["HSE06 single point with band energies (4 atoms, 48 k-points, bands at 2 k-points): 7 s on 16 vCPUs (AMD EPYC).", "r²SCAN+rVV10 single point with independent-particle optics, 2 runs (4 atoms, 144 k-points): 4 s (1 k-point for the optics, 13 empty bands) and 39 s (23 empty bands) on 4 vCPUs.", "Together these used 4.7 vCPU-minutes."]}}